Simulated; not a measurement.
{"formula": "Rh2MnSi", "space_group": "P4/mmm", "property": "magnetocrystalline anisotropy and orbital moments", "method": {"name": "r²SCAN with spin–orbit coupling, in the projected form, by second variation, summed by tetrahedra", "program": "dft", "known_error": "On 20 ferromagnetic metals in our tests, given their measured structures and orders, it had the measured easy direction for 16 and the anisotropy constant within a factor of two for 10, but another order can reverse its sign. r²SCAN has no unique form for spins that can tilt. On 60 random magnets with small cells, in the DFT code but with smearing, older PAW data and coarser k-meshes, the spin–orbit part in its multicollinear form, which we trust less, differed from the projected form's by a median of 21%, and had the other sign for 6. In the projected form, second variation came within 10% of self-consistent runs for 56 of the 58 of those that had both."}, "notes": ["In the calculated order, spins are opposed in all of the Mn–Mn pairs at 2.85 Å and in none at 4.03 Å. The real crystal's pattern can be another.", "The anisotropy is for 0 K, and includes the dipolar energy. We haven't tested the orbital moments against measurements.", "The remaining notes are on the crystal's structure and ground state.", "r²SCAN can give a metal moments that are too large, or that the real one lacks, and can choose the wrong order."], "structure": {"cell": {"a": 2.849, "c": 6.569}, "sites": [["Rh", "2g", 0, 0, 0.2831], ["Mn", "1c", 0.5, 0.5, 0], ["Si", "1d", 0.5, 0.5, 0.5]], "relaxed_in": "r²SCAN", "starting_structure": "a calculated one from the Open Quantum Materials Database"}, "values": {"anisotropy_constant_MJ_per_m3": 0.52, "anisotropy_energy_meV_per_magnetic_atom": 0.17, "easy_axis": "c", "direction_is_clear_of_the_k_point_error": true, "orbital_moments_μB": {"spins along c": {"Mn": 0.013}, "spins along a": {"Mn": 0.016}}}, "ground_state": {"method": "r²SCAN", "program": "dft", "energy_above_hull_meV_per_atom": 0, "magnetic_order": "antiferromagnetic"}, "notes_on_the_results": {"notes": ["Spin–orbit coupling is added to the collinear state by second variation. In r²SCAN the spin moments within atomic spheres are Mn ±4.06, Si ±0.04 μB.", "The easy axis is c. Spins at right angles to it, along a, cost 0.174 meV per magnetic atom more, so K = 0.52 MJ/m³, to within about 0.06 from the k-points and how they are summed.", "In meV per magnetic atom, the energy along a less that along c is made of +0.100 from spin–orbit coupling in second variation with smearing, −0.008 from removing the smearing and +0.083 from the dipolar fields between the atoms (without a sample's shape). Half the change in each element's spin–orbit energy is Rh +0.240, Mn −0.127, Si +0.001. That splits what two elements cause together equally between them, and would add up to the first part if second order were exact.", "Orbital moments are means over a site's atoms, projected on orthogonalised (Löwdin) atomic orbitals, in second variation, and positive where parallel to the atom's spin.", "The dipolar part is summed over the spin density of the run without spin–orbit coupling. It leaves out each atom's field on itself, taking an atom to be all the points that lie nearest to it.", "In its projected form, r²SCAN sees the spin density only along the direction that is being tested, so a tilt of the spins away from that direction has no exchange field.", "The finest k-mesh has 3,456 points. The directions' energies are summed on it by tetrahedra, which have no smearing but converge more slowly with the k-mesh. The density, the spin and orbital moments and the elements' shares have a Gaussian smearing of 0.1 eV. The PAW data and the cutoff, of 528 eV, are the defaults of the DFT code."]}, "run_times": {"this_property": ["r²SCAN single point (8 atoms, 432 k-points, spin-polarised): 18 s on 4 vCPUs (Intel Xeon).", "NumPy and SciPy, dipolar sum over the spin density: 4 s on 4 vCPUs (Intel Xeon).", "r²SCAN single point with force-theorem magnetic anisotropy, continued from the converged state (8 atoms, 432 k-points, 3,456-point k-mesh for the non-self-consistent bands, spin-polarised): 2.2 min on 4 vCPUs (Intel Xeon).", "Together these used 10 vCPU-minutes."]}}